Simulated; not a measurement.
{"defect": "Co in place of Si", "place": "2.0 Å into the Si from interface 1, the (001) interface of Si₀.₇₅Ge₀.₂₅ under Si", "stack": "Si₀.₇₅Ge₀.₂₅ on Si(001)", "series": ["an impurity on one Si site of Si (at atom Si140) in a stack of Si₀.₇₅Ge₀.₂₅ on Si(001), by its element"], "model": "The clean cell has 240 atoms and is 12.2 × 12.2 Å in the plane. It repeats 17 Å of Si₀.₇₅Ge₀.₂₅ and 16 Å of Si, with no vacuum. The cell is a coherent (001) superlattice of 17 Å of Si₀.₇₅Ge₀.₂₅ and 16 Å of Si, with Si's r²SCAN lattice constant in the plane (a = 5.444 Å). The Si₀.₇₅Ge₀.₂₅ is compressed by 0.9%. The alloy is quasi-random, with nearly its mean composition in each plane, and its band edges are those of a small cell that was chosen to match larger random ones'. It was built from the ideal lattices, and r²SCAN relaxed its atoms and, with the alloy ordered, its period.", "method": "Plane-wave PAW DFT in our DFT code, with waves that fade out about a cutoff of 510 eV and end at 561, the one k-point (¼, ¼, ¼) and 0.01 eV of Gaussian smearing. The meta-GGA r²SCAN and the screened hybrid HSE06 each relaxed all the atoms, at a fixed lattice. The learned potential PET-MAD, which knows no charge, relaxed 46 starts near this site and proposed 6 forms. Rough neutral single points, and then the relaxed states' orbitals, suggested which charges could be stable with the Fermi level between about -0.3 and 1.1 eV on HSE06's scale below. No charge past ±4 was tried, nor past ±2 in a cell that differs from the clean one only by an O atom or an added H. r²SCAN relaxed the likeliest forms, and some that were built by rule, with the charge +1, 0, −1, −2, −3 or −4. In each charge that it held, it also relaxed any new form among the lowest two that another learned potential found from those forms and 32 or more distortions. That search had two rounds, whose starts and forms are counted together, repeats included. The second had more and other distortions, and handed up to twice as many forms to r²SCAN. HSE06 relaxed the lowest of them and further starts, with the charge +1, 0, −1, −2 or −3. Each charge's lowest state was then solved again, in every functional, with a free spin and a search for lower electronic states. A charge counts only if it stays at the defect. Its periodic images are removed by this study's own solution of Komsa and Pasquarello's model, with a Gaussian charge and a fitted dipole between layers of calculated permittivity, lined up at the far atoms. As a check, HSE06 relaxed each state again in a cell of twice the area, without that search. A layer's band edges are calculated apart, in the same functional on a k-mesh, and lined up by the potential at its inner atoms. They are the bulk material's, and lack a thin layer's confinement, though a monolayer's are those of the lone sheet. A crystal's have r²SCAN's shift from spin–orbit coupling, which nothing else has, and a glass's lie in the tails of its bands. No energy has vibrations or temperature.", "known_errors": "Against 10 measured levels of dangling bonds at Si and SiC under SiO₂, HSE06 was 0.58 eV off on average (28% of the gap). That failed our check, as it did no better between like cases than predicting no change. On Si its +1/0 levels were on average 0.31 eV too low (28%), and its 0/−1 levels 0.13 eV too high (12%). On SiC those of a C adatom over a second-layer C, which may not be the measured centre, were 2.01 eV too high (62%). Against 46 measured levels of main-group defects in bulk crystals, placed in the middle of such stacks' channels, HSE06 gave a value for 43, and was 0.13 eV off on average (7% of the gap). That missed our marks, but beat predicting no change between like cases. Against 24 measured levels of transition metals placed likewise, HSE06 was 0.18 eV off on average (13% of the gap). That passed our check. Against 7 measured valence offsets of heterojunctions, HSE06 was 0.12 eV off on average (23% of their size). That missed our marks, but beat predicting no change between like cases. HSE06's isotropic hyperfine couplings were a median of 22% from 9 measured ones. That missed our marks, but beat predicting no change between like cases. This stack's HSE06 barrier for holes from Si₀.₇₅Ge₀.₂₅ into Si, as a mean over its interfaces, is 0.04 eV (21%) over the median of 4 laboratories' measurements. A 4×4 k-mesh moved r²SCAN's formation energies of seven defects by up to 0.03 eV (about 1%) in a stack on Si that is 12 Å wide, and a Si vacancy's by 0.18 eV (about 5%) in one of 11 Å. The search for forms had one round unless the method says two, and it can miss a lower one, above all in a glass. After one round, a harder search put some charge over 0.1 eV lower in r²SCAN in 18 of 70 random defects, by 0.55 eV on average (19% of those formation energies) and up to 1.3. After two, a third round did so in 8 of 50 others, by 0.47 eV on average (23% of those formation energies) and up to 1.0. A state with fewer than two unpaired electrons had our DFT code's light search for lower electronic states, and its standard one lowered none of 180 such states. In 139 defects, VASP's r²SCAN levels on the same structures differed by 0.02 eV on average (0.8% of the first layer's HSE06 gap).", "notes": ["At a level outside the gap of Si₀.₇₅Ge₀.₂₅, one of the two charges would in time give its carrier to those bands. It stays at the defect here, since this thin cell's gap is wider or its own atoms hold it."], "conventions": "Edges, levels and orbitals count from each functional's own valence edge of Si₀.₇₅Ge₀.₂₅, where that layer comes nearest to the defect. A formation energy has the Fermi level there, and exchanges atoms with hcp Co and Si. A solid element has its r²SCAN structure, a dense k-mesh, and no spin unless it's Cr, Mn, Fe, Co or Ni. A hybrid's energy for a metal is a doubtful zero, as the program often warned there of an unstable state, and its search lowered Co and Ni by 0.1 to 0.3 eV an atom. Atoms keep their numbers in the clean stack. The near atoms' places count from the defect's centre, with z across the layers. Each is at its periodic image nearest that, so a bond may cross the cell's edge. An IAO charge is an atom's charge in our DFT code's intrinsic atomic orbitals. A distortion includes any shift of whole layers against each other, which so small a cell can exaggerate.", "the_site_in_the_clean_stack_in_HSE06": {"atoms": [{"atom": "Si140", "bonds_angstrom": ["Si 2.354", "Si 2.355", "Si 2.359", "Si 2.362"], "bond_angles_degrees": [108.4, 109.5, 109.5, 109.5, 109.8, 110.1], "iao_charge": 0.0}]}, "band_edges_eV": {"HSE06": {"Si₀.₇₅Ge₀.₂₅": {"valence": 0.0, "conduction": 0.91}, "Si": {"valence": -0.26, "conduction": 0.86}}, "HISS": {"Si₀.₇₅Ge₀.₂₅": {"valence": 0.0, "conduction": 1.17}, "Si": {"valence": -0.28, "conduction": 1.12}}, "TASK": {"Si₀.₇₅Ge₀.₂₅": {"valence": 0.0, "conduction": 0.83}, "Si": {"valence": -0.25, "conduction": 0.75}}, "r²SCAN": {"Si₀.₇₅Ge₀.₂₅": {"valence": 0.0, "conduction": 0.57}, "Si": {"valence": -0.24, "conduction": 0.52}}, "G₀W₀ from HSE06, in the bulk crystal, on HSE06's scale, with no like correction to the defect's levels": {"known_error": "G₀W₀'s edges aren't shown to be better than the hybrids'. It has no vertex terms or vibrations, its gap of Si is 1.41 eV, or 26% over the 1.12 measured at room temperature, and a start from r²SCAN made seven crystals' gaps 6 to 15% narrower.", "Si₀.₇₅Ge₀.₂₅": {"valence": -0.55, "conduction": 0.62}, "Si": {"valence": -0.81, "conduction": 0.6}}}, "lowest held charges as the Fermi level rises through the gap of Si₀.₇₅Ge₀.₂₅": {"HSE06": ["0", "−1", "−2"], "HISS": ["0", "−1", "−2"], "TASK": ["0", "−1", "−2"], "r²SCAN": ["0", "−1"]}, "charge_transition_levels": [{"charges": "+1/0", "eV": {"HSE06": -0.1, "HISS": -0.01, "TASK": -0.16, "r²SCAN": -0.07}, "against Si₀.₇₅Ge₀.₂₅": {"under the valence edge": ["HSE06", "HISS", "TASK", "r²SCAN"]}, "in_HSE06": {"both_charges_can_be_the_lowest": true, "mass_weighted_distortion_angstrom_root_u": 2.0, "from the edges of Si₀.₇₅Ge₀.₂₅, eV": {"over_valence": -0.1, "under_conduction": 1.01}, "from the edges of Si, eV": {"over_valence": 0.16, "under_conduction": 0.96}, "at the fixed atoms of charge +1": {"vertical_level_eV": 0.02, "relaxation_energy_eV": 0.12}, "at the fixed atoms of charge 0": {"vertical_level_eV": -0.2, "relaxation_energy_eV": 0.1}, "eV in a cell of twice the area": -0.1}}, {"charges": "0/−1", "eV": {"HSE06": 0.27, "HISS": 0.35, "TASK": 0.22, "r²SCAN": 0.24}, "against Si₀.₇₅Ge₀.₂₅": {"in the gap": ["HSE06", "HISS", "TASK", "r²SCAN"]}, "in_HSE06": {"both_charges_can_be_the_lowest": true, "mass_weighted_distortion_angstrom_root_u": 1.7, "from the edges of Si₀.₇₅Ge₀.₂₅, eV": {"over_valence": 0.27, "under_conduction": 0.64}, "from the edges of Si, eV": {"over_valence": 0.53, "under_conduction": 0.59}, "at the fixed atoms of charge 0": {"vertical_level_eV": 0.38, "relaxation_energy_eV": 0.11}, "at the fixed atoms of charge −1": {"vertical_level_eV": 0.17, "relaxation_energy_eV": 0.1}, "eV in a cell of twice the area": 0.26}}, {"charges": "−1/−2", "eV": {"HSE06": 0.69, "HISS": 0.81, "TASK": 0.67, "r²SCAN": 0.62}, "against Si₀.₇₅Ge₀.₂₅": {"in the gap": ["HSE06", "HISS", "TASK"], "over the conduction edge": ["r²SCAN"]}, "in_HSE06": {"both_charges_can_be_the_lowest": true, "mass_weighted_distortion_angstrom_root_u": 1.9, "from the edges of Si₀.₇₅Ge₀.₂₅, eV": {"over_valence": 0.69, "under_conduction": 0.23}, "from the edges of Si, eV": {"over_valence": 0.95, "under_conduction": 0.18}, "at the fixed atoms of charge −1": {"vertical_level_eV": 0.8, "relaxation_energy_eV": 0.11}, "at the fixed atoms of charge −2": {"vertical_level_eV": 0.57, "relaxation_energy_eV": 0.11}, "eV in a cell of twice the area": 0.67}}], "U = E(q+1) + E(q−1) − 2E(q), in eV, by q": {"0": {"HSE06": 0.37, "HISS": 0.36, "TASK": 0.38, "r²SCAN": 0.31}, "−1": {"HSE06": 0.42, "HISS": 0.45, "TASK": 0.45, "r²SCAN": 0.38}}, "charge_states": [{"charge": "+1", "formation_energy_eV": {"HSE06": 2.18, "HISS": 2.34, "r²SCAN": 1.97}, "in_HSE06": {"net_spin_moment_mu_B": 0, "atoms": [{"atom": "Co241", "bonds_angstrom": {"Si130": 2.341, "Si150": 2.344, "Si145": 2.353, "Si125": 2.356}, "bond_angles_degrees": [108.1, 109.3, 109.5, 109.6, 110.0, 110.3], "iao_charge": 0.57}], "new_bonds_angstrom": {"Si125–Co241": 2.36, "Si130–Co241": 2.34, "Si145–Co241": 2.35, "Si150–Co241": 2.34}, "largest_move_of_a_host_atom_angstrom": {"within 5 Å": 0.02, "beyond": 0.01}, "hirshfeld_spins": {"Co241": 1.62}, "localised_orbitals": [{"eV": 0.03, "spin": "up", "filling": 0.0, "share_on_the_near_atoms": 0.63, "largest_shares": {"Co241": 0.14, "Si125": 0.14, "Si130": 0.07, "Si150": 0.06}}, {"eV": 0.08, "spin": "up", "filling": 0.0, "share_on_the_near_atoms": 0.63, "largest_shares": {"Si145": 0.16, "Co241": 0.14, "Si125": 0.07, "Si130": 0.05}}, {"eV": 0.14, "spin": "up", "filling": 0.0, "share_on_the_near_atoms": 0.62, "largest_shares": {"Si150": 0.15, "Co241": 0.14, "Si130": 0.1, "Ge120": 0.04}}], "included_correction_for_periodic_images_eV": 0.04, "near_atoms_angstrom": {"Co241": [0.0, 0.0, 0.02], "Si130": [0.64, -1.82, -1.3], "Si125": [-0.62, 1.82, -1.34], "Si150": [1.81, 0.59, 1.38], "Si145": [-1.82, -0.62, 1.38], "Si116": [1.21, 2.4, -2.71], "Si133": [3.63, 1.2, 0.0], "Ge120": [-1.21, -2.45, -2.68], "Si131": [-1.23, 3.63, 0.04], "Si115": [-2.46, 1.22, -2.69], "Si156": [1.19, 2.42, 2.74], "Si112": [2.44, -1.23, -2.71], "Si135": [-3.65, -1.23, 0.01], "Si155": [-2.43, 1.21, 2.74], "Si152": [2.42, -1.24, 2.74], "Si132": [1.22, -3.66, 0.05], "Si160": [-1.21, -2.45, 2.74]}}, "change of HSE06's formation energy in a cell of twice the area, eV": 0.02, "higher_forms_without_the_electronic_search": {"r²SCAN": [{"eV_higher": 1.47, "net_spin_moment_mu_B": 0, "new_bonds_angstrom": {"Si125–Co241": 2.24, "Si131–Co241": 2.59, "Si145–Co241": 2.24, "Si150–Co241": 2.25, "Si155–Co241": 2.61, "Si156–Co241": 2.6}}, {"eV_higher": 1.55, "net_spin_moment_mu_B": 0, "new_bonds_angstrom": {"Si115–Co241": 2.65, "Ge120–Co241": 2.67, "Si125–Co241": 2.23, "Si130–Co241": 2.23, "Si135–Co241": 2.62, "Si145–Co241": 2.22}}]}}, {"charge": "0", "formation_energy_eV": {"HSE06": 2.09, "HISS": 2.33, "r²SCAN": 1.9}, "in_HSE06": {"net_spin_moment_mu_B": 1, "atoms": [{"atom": "Co241", "bonds_angstrom": {"Si130": 2.314, "Si150": 2.322, "Si125": 2.326, "Si145": 2.335}, "bond_angles_degrees": [103.1, 104.8, 110.5, 111.4, 112.7, 114.5], "iao_charge": 0.61}], "new_bonds_angstrom": {"Si125–Co241": 2.33, "Si130–Co241": 2.31, "Si145–Co241": 2.34, "Si150–Co241": 2.32}, "largest_move_of_a_host_atom_angstrom": {"within 5 Å": 0.12, "beyond": 0.05}, "hirshfeld_spins": {"Co241": 1.73}, "hyperfine_couplings_MHz": [{"atom": "Co241", "isotope": "Co-59", "isotropic": -199.8, "principal_values": [-241.8, -202.9, -154.8]}, {"atom": "Si145", "isotope": "Si-29", "isotropic": 93.7, "principal_values": [70.4, 72.5, 138.2]}, {"atom": "Si150", "isotope": "Si-29", "isotropic": 83.2, "principal_values": [63.2, 65.7, 120.8]}, {"atom": "Si130", "isotope": "Si-29", "isotropic": 60.9, "principal_values": [45.3, 47.5, 90.0]}], "localised_orbitals": [{"eV": 0.41, "spin": "up", "filling": 0.0, "share_on_the_near_atoms": 0.66, "largest_shares": {"Si145": 0.16, "Co241": 0.15, "Si125": 0.11, "Si116": 0.04}}, {"eV": 0.48, "spin": "up", "filling": 0.0, "share_on_the_near_atoms": 0.66, "largest_shares": {"Co241": 0.16, "Si150": 0.15, "Si130": 0.12, "Ge120": 0.04}}, {"eV": 1.32, "spin": "down", "filling": 0.0, "share_on_the_near_atoms": 0.52, "largest_shares": {"Co241": 0.27}}], "included_correction_for_periodic_images_eV": 0.0, "near_atoms_angstrom": {"Co241": [0.0, 0.0, 0.0], "Si130": [0.73, -1.82, -1.23], "Si150": [1.83, 0.51, 1.33], "Si125": [-0.71, 1.81, -1.28], "Si145": [-1.84, -0.55, 1.32], "Si116": [1.16, 2.37, -2.66], "Ge120": [-1.17, -2.41, -2.62], "Si156": [1.19, 2.37, 2.68], "Si160": [-1.2, -2.4, 2.69], "Si133": [3.66, 1.18, 0.0], "Si112": [2.45, -1.25, -2.71], "Si135": [-3.68, -1.21, 0.01], "Si131": [-1.26, 3.67, 0.03], "Si155": [-2.46, 1.22, 2.74], "Si115": [-2.48, 1.26, -2.7], "Si152": [2.45, -1.26, 2.75], "Si132": [1.25, -3.7, 0.05]}}, "change of HSE06's formation energy in a cell of twice the area, eV": 0.02, "higher_forms_without_the_electronic_search": {"r²SCAN": [{"eV_higher": 1.37, "net_spin_moment_mu_B": 1, "new_bonds_angstrom": {"Si112–Co241": 2.65, "Si116–Co241": 2.62, "Si125–Co241": 2.23, "Si130–Co241": 2.22, "Si133–Co241": 2.6, "Si150–Co241": 2.23}}]}}, {"charge": "−1", "formation_energy_eV": {"HSE06": 2.36, "HISS": 2.68, "r²SCAN": 2.15}, "in_HSE06": {"net_spin_moment_mu_B": 2, "atoms": [{"atom": "Co241", "bonds_angstrom": {"Si130": 2.311, "Si145": 2.318, "Si150": 2.319, "Si125": 2.323}, "bond_angles_degrees": [101.8, 108.0, 110.7, 110.9, 112.2, 112.9], "iao_charge": 0.69}], "new_bonds_angstrom": {"Si125–Co241": 2.32, "Si130–Co241": 2.31, "Si145–Co241": 2.32, "Si150–Co241": 2.32}, "largest_move_of_a_host_atom_angstrom": {"within 5 Å": 0.14, "beyond": 0.06}, "hirshfeld_spins": {"Co241": 1.98}, "hyperfine_couplings_MHz": [{"atom": "Co241", "isotope": "Co-59", "isotropic": -121.6, "principal_values": [-190.7, -120.5, -53.5]}, {"atom": "Si150", "isotope": "Si-29", "isotropic": 62.4, "principal_values": [51.3, 52.4, 83.6]}, {"atom": "Si130", "isotope": "Si-29", "isotropic": 40.6, "principal_values": [33.2, 34.3, 54.2]}, {"atom": "Si125", "isotope": "Si-29", "isotropic": -9.2, "principal_values": [-12.1, -8.0, -7.6]}], "localised_orbitals": [{"eV": 0.17, "spin": "up", "filling": 1.0, "share_on_the_near_atoms": 0.59, "largest_shares": {"Si145": 0.13, "Co241": 0.12, "Si125": 0.09, "Si116": 0.04}}, {"eV": 0.82, "spin": "up", "filling": 0.0, "share_on_the_near_atoms": 0.66, "largest_shares": {"Co241": 0.16, "Si150": 0.15, "Si130": 0.11, "Si156": 0.04}}], "included_correction_for_periodic_images_eV": 0.05, "near_atoms_angstrom": {"Co241": [-0.04, 0.01, 0.01], "Si130": [0.74, -1.77, -1.25], "Si150": [1.8, 0.49, 1.34], "Si125": [-0.63, 1.79, -1.35], "Si145": [-1.8, -0.58, 1.4], "Ge120": [-1.15, -2.4, -2.62], "Si156": [1.18, 2.36, 2.69], "Si133": [3.62, 1.17, 0.01], "Si116": [1.17, 2.42, -2.72], "Si131": [-1.24, 3.62, 0.0], "Si135": [-3.64, -1.2, 0.06], "Si132": [1.23, -3.66, 0.03], "Si160": [-1.25, -2.43, 2.74], "Si115": [-2.46, 1.28, -2.71], "Si152": [2.43, -1.26, 2.76], "Si112": [2.47, -1.25, -2.74], "Si155": [-2.48, 1.19, 2.76]}}, "change of HSE06's formation energy in a cell of twice the area, eV": 0.01, "higher_forms_without_the_electronic_search": {"HSE06": [{"eV_higher": 0.45, "net_spin_moment_mu_B": 0, "new_bonds_angstrom": {"Si125–Co241": 2.22, "Si130–Co241": 2.19, "Si145–Co241": 2.23, "Si150–Co241": 2.22}}], "r²SCAN": [{"eV_higher": 0.11, "net_spin_moment_mu_B": 0, "new_bonds_angstrom": {"Si125–Co241": 2.21, "Si130–Co241": 2.19, "Si145–Co241": 2.21, "Si150–Co241": 2.21}}, {"eV_higher": 0.55, "net_spin_moment_mu_B": 4, "new_bonds_angstrom": {"Si125–Co241": 2.31, "Si130–Co241": 2.31, "Si145–Co241": 2.31, "Si150–Co241": 2.31}}, {"eV_higher": 1.27, "net_spin_moment_mu_B": 0, "new_bonds_angstrom": {"Si125–Co241": 2.24, "Si130–Si150": 2.58, "Si131–Co241": 2.76, "Si145–Co241": 2.24, "Si150–Co241": 2.16, "Si156–Co241": 2.35}, "broken_bonds_angstrom": {"Si150–Si156": 2.98}}, {"eV_higher": 1.49, "net_spin_moment_mu_B": 0, "new_bonds_angstrom": {"Si112–Co241": 2.62, "Si116–Co241": 2.6, "Si125–Co241": 2.24, "Si130–Co241": 2.23, "Si133–Co241": 2.55, "Si150–Co241": 2.22}}]}}, {"charge": "−2", "formation_energy_eV": {"HSE06": 3.04, "HISS": 3.49, "r²SCAN": 2.77}, "in_HSE06": {"net_spin_moment_mu_B": 3, "atoms": [{"atom": "Co241", "bonds_angstrom": {"Si130": 2.31, "Si150": 2.312, "Si145": 2.317, "Si125": 2.321}, "bond_angles_degrees": [107.8, 109.4, 109.4, 109.7, 110.1, 110.4], "iao_charge": 0.77}], "new_bonds_angstrom": {"Si125–Co241": 2.32, "Si130–Co241": 2.31, "Si145–Co241": 2.32, "Si150–Co241": 2.31}, "largest_move_of_a_host_atom_angstrom": {"within 5 Å": 0.05, "beyond": 0.03}, "hirshfeld_spins": {"Co241": 2.26}, "hyperfine_couplings_MHz": [{"atom": "Co241", "isotope": "Co-59", "isotropic": -98.1, "principal_values": [-101.4, -98.9, -94.0]}, {"atom": "Si156", "isotope": "Si-29", "isotropic": -5.7, "principal_values": [-6.8, -5.2, -5.2]}, {"atom": "Si130", "isotope": "Si-29", "isotropic": -4.2, "principal_values": [-5.2, -3.8, -3.7]}, {"atom": "Si150", "isotope": "Si-29", "isotropic": -2.4, "principal_values": [-3.4, -1.9, -1.9]}], "localised_orbitals": [{"eV": 0.45, "spin": "up", "filling": 1.0, "share_on_the_near_atoms": 0.64, "largest_shares": {"Co241": 0.14, "Si125": 0.12, "Si130": 0.08, "Si150": 0.06}}, {"eV": 0.51, "spin": "up", "filling": 1.0, "share_on_the_near_atoms": 0.64, "largest_shares": {"Si145": 0.15, "Co241": 0.14, "Si125": 0.09, "Si130": 0.04}}, {"eV": 0.57, "spin": "up", "filling": 1.0, "share_on_the_near_atoms": 0.64, "largest_shares": {"Si150": 0.15, "Co241": 0.14, "Si130": 0.1, "Ge120": 0.04}}], "included_correction_for_periodic_images_eV": 0.19, "near_atoms_angstrom": {"Co241": [0.0, 0.0, 0.02], "Si130": [0.64, -1.8, -1.28], "Si125": [-0.61, 1.79, -1.32], "Si150": [1.79, 0.59, 1.36], "Si145": [-1.8, -0.61, 1.35], "Si116": [1.17, 2.41, -2.71], "Ge120": [-1.17, -2.47, -2.67], "Si133": [3.64, 1.19, 0.05], "Si131": [-1.22, 3.63, 0.0], "Si115": [-2.44, 1.27, -2.69], "Si112": [2.42, -1.27, -2.71], "Si156": [1.24, 2.4, 2.73], "Si155": [-2.45, 1.17, 2.73], "Si152": [2.43, -1.2, 2.74], "Si135": [-3.66, -1.22, 0.05], "Si160": [-1.25, -2.42, 2.73], "Si132": [1.21, -3.67, 0.01]}}, "change of HSE06's formation energy in a cell of twice the area, eV": 0.0}], "charges_tried_and_not_held": {"HSE06": {"−3": "an electron lay in the stack's own empty states, wholly or in part"}, "r²SCAN": {"−3": "an electron lay in the stack's own empty states, wholly or in part", "−4": "an electron lay in the stack's own empty states, wholly or in part"}}, "agreement_of_the_functionals": {"formation_energies_of_one_sign": "4 of 4"}, "levels_in_a_second_code_eV": {"about": "Single points in VASP 6.6.1, at 600 eV in r²SCAN and 450 eV in HSE06, on the same structures, in the lowest of the spins tried and with no test of where the charge lies, with the same correction, and lined up with our DFT code's band edges by the middle of the clean cell's gap.", "r²SCAN": {"+1/0": -0.08, "0/−1": 0.24, "−1/−2": 0.63}}, "run_times": ["r²SCAN relaxation in our DFT code (240 atoms): 38 s on 16 vCPUs (AMD EPYC).", "search of the defect's forms with the learned potential PET-MAD, 2 runs (240 atoms): 140 to 181 s each on 16 vCPUs (Intel Xeon).", "r²SCAN single point with a search for lower states in our DFT code (240 atoms): 121 s on 16 vCPUs (AMD EPYC).", "r²SCAN rough single points on the proposed forms in our DFT code (240 atoms): 113 s on 16 vCPUs (AMD EPYC 9755).", "r²SCAN relaxation in our DFT code, 27 runs (240 atoms): 11 to 37 s each on one H100.", "relaxations with a learned potential, and not DFT, 8 runs (240 atoms): 6 to 10 s each on one shared H100.", "r²SCAN single point with a search for lower states in our DFT code, 4 runs (240 atoms): 16 to 26 s each on one H100.", "HSE06 relaxation in our DFT code, 2 runs (240 to 480 atoms): 15 to 34 s each on one H200.", "HSE06 single point with a search for lower states in our DFT code (240 atoms): 36 s on one H200.", "HSE06 relaxation in our DFT code, 11 runs (240 to 480 atoms): 17 to 145 s each on one H100.", "HSE06 single point with a search for lower states in our DFT code, 11 runs (240 atoms): 64 to 172 s each on one H100.", "HISS single point with a search for lower states in our DFT code, 4 runs (240 atoms): 87 to 151 s each on one H100.", "HISS single point with a search for lower states in our DFT code (240 atoms): 59 s on one H200.", "TASK single point with a search for lower states in our DFT code, 4 runs (240 atoms): 20 to 26 s each on one H100.", "TASK single point with a search for lower states in our DFT code (240 atoms): 140 s on 16 vCPUs (AMD EPYC)."]}